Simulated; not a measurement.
{"formula": "SrLa4Al4TiO15", "space_group": "Pmma", "property": "Bader charges", "method": {"name": "r²SCAN, with Bader's analysis of the density", "program": "our DFT code", "known_error": "In our tests on over 100 crystals, our DFT code's and VASP's mean charges of an element differed by 0.01 e in the median, and by about 0.3 e at most, in perchlorates, where our DFT code's match a calculation with all the electrons."}, "notes": ["Sites are numbered by element in the order of the structure's list, and are given only where an element's atoms differ by 0.05 e or more.", "A Bader charge is not an oxidation state: in a salt it's usually smaller, and in an alloy it also counts how the atoms share the space.", "Our own script averages the atoms' charges, and gives any maximum of the density on a bond between two like atoms of a non-metal or metalloid to those atoms.", "The remaining notes are on the crystal's structure and ground state.", "The gap in r²SCAN is typically 20 to 30% too narrow, by our tests."], "structure": {"cell": {"a": 5.381, "b": 3.819, "c": 26.957}, "sites": [["Sr", "2e", 0.25, 0, 0.053], ["La", "2e", 0.25, 0, 0.2522], ["La", "2e", 0.25, 0, 0.4505], ["La", "2e", 0.25, 0, 0.6484], ["La", "2e", 0.25, 0, 0.8455], ["Al", "2f", 0.25, 0.5, 0.1535], ["Al", "2f", 0.25, 0.5, 0.3515], ["Al", "2f", 0.25, 0.5, 0.5495], ["Al", "2f", 0.25, 0.5, 0.7473], ["Ti", "2f", 0.25, 0.5, 0.9479], ["O", "2b", 0, 0.5, 0], ["O", "2d", 0, 0.5, 0.5], ["O", "2e", 0.25, 0, 0.155], ["O", "2e", 0.25, 0, 0.3517], ["O", "2e", 0.25, 0, 0.5495], ["O", "2e", 0.25, 0, 0.7476], ["O", "2e", 0.25, 0, 0.9464], ["O", "4j", -0.0001, 0.5, 0.401], ["O", "4j", -0.0001, 0.5, 0.698], ["O", "4j", 0.0015, 0.5, 0.7971], ["O", "4j", 0.0006, 0.5, 0.8958]], "relaxed_in": "r²SCAN", "starting_structure": "a calculated one from the Materials Project"}, "values": {"mean_charges_e": {"Sr": 1.62, "La": 2.16, "Al": 2.59, "Ti": 2.33, "O": -1.53}, "charges_of_unlike_sites_e": {"O1": -1.33, "O2": -1.59, "O3": -1.58, "O4": -1.58, "O5": -1.58, "O6": -1.58, "O7": -1.31, "O8": -1.58, "O9": -1.59, "O10": -1.58, "O11": -1.45}, "mean_basin_volumes_Å3": {"Sr": 15.1, "La": 16.7, "Al": 3.1, "Ti": 6.5, "O": 11.8}}, "ground_state": {"method": "r²SCAN", "program": "our DFT code", "energy_above_hull_meV_per_atom": 7, "magnetic_order": "none"}, "run_times": {"this_property": ["Our DFT code, r²SCAN single point with Bader charges (50 atoms, 70 k-points): 50 s on 16 vCPUs (Intel Xeon)."]}}